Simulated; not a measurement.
{"formula": "SrZrO3", "space_group": "Pnma", "property": "relaxed structure and ground state", "method": {"name": "rVV10", "program": "VASP 6.6.1", "in_general": "The crystal is relaxed with density functional theory in VASP, a plane-wave PAW code, using rVV10, a nonlocal van der Waals functional, with spin. DFT starts from a learned potential's guess (PET-MAD or PET-OMat) where that lies near the starting structure, and from the starting structure too where the guess goes far. A few collinear magnetic orders are tried wherever a moment survives, and the relaxation keeps the starting symmetry unless such an order lowers it. All this is at 0 K, for perfectly ordered crystals, without zero-point energy, spin–orbit coupling or a Hubbard U. VASP gives the energies, forces and stresses, and our own optimiser moves the atoms and the cell, with the stress corrected for the finite cutoff."}, "values": {"volume_Å3_per_atom": 14.24, "density_g_per_cm3": 5.29, "formation_energy_eV_per_atom": -3.531, "band_gap_eV": 3.72, "least_direct_gap_eV": 3.75, "magnetic_order": "none"}, "structure": {"cell": {"a": 5.893, "b": 8.279, "c": 5.839}, "sites": [["Sr", "4c", 0.0318, 0.25, 0.4932], ["Zr", "4a", 0, 0, 0], ["O", "4c", 0.48, 0.25, 0.5769], ["O", "8d", 0.2129, 0.5405, 0.7125]], "relaxed_in": "rVV10", "starting_structure": "a measured one from the Crystallography Open Database", "before_relaxation": {"space_group": "Pnma", "cell": {"a": 5.811, "b": 8.196, "c": 5.791}, "sites": [["Sr", "4c", 0.0242, 0.25, 0.496], ["Zr", "4a", 0, 0, 0], ["O", "4c", 0.488, 0.25, 0.589], ["O", "8d", 0.208, 0.525, 0.7197]]}}, "measured": ["Measured at an unlisted temperature: a = 5.811 Å, b = 8.196 Å and c = 5.791 Å (Cavalcante et al., Solid State Sciences 9, 1020, 2007; COD 1528398). The relaxed volume is 3.3% larger. In the measured cell, the relaxed fractional coordinates put every atom within 0.14 Å of its measured place."], "notes_on_the_results": {"notes": ["Relaxed SrZrO₃: space group Pnma, 20 atoms in the primitive cell, 14.24 Å³ per atom, 5.29 g/cm³", "Neighbours: Sr has 10 O (8 at 2.53 to 2.93 and 2 at 3.29 to 3.34 Å) [2 more O at 3.50 Å]. Zr has 6 O (4 at 2.12 and 2 at 2.13 Å) [ZrO₆ octahedron]. O1 has 2 Zr at 2.12 Å (155° apart) and 4 Sr (2 at 2.53 to 2.69 and 2 at 3.29 to 3.34 Å). O2 has 2 Zr at 2.12 and 2.13 Å (155° apart) and 3 Sr (1 at 2.56, 1 at 2.82 and 1 at 2.93 Å). The shortest Sr–Zr distance is 3.45 Å.", "Formation energy: −3.531 eV per atom, from fcc Sr (space group Fm-3m), hcp Zr (space group P6_3/mmc) and O₂ molecules.", "Magnetism: no moments survive from a start with parallel spins.", "Band gap (rVV10): 3.72 eV, indirect, from a point near k = (0.43, 0.12, 0.5) to Γ. The least direct gap is 3.75 eV, at Γ. Here k is in the reciprocal axes of the conventional cell."]}, "run_times": {"this_calculation": ["VASP, rVV10 single point, 2 runs (20 atoms): 77 s (3×3×3 k-mesh, spin-polarised, light settings) and 2.7 min (72 k-points) on 32 vCPUs.", "The learned potential PET-OMat, finite-difference Hessian to precondition DFT's relaxation (20 atoms): 11 s on 4 vCPUs (AMD EPYC).", "VASP, rVV10 relaxation (20 atoms, 3×3×3 k-mesh, 3 steps): 3.4 min on 32 vCPUs (AMD EPYC).", "VASP, rVV10 single point with band energies (20 atoms, 36 k-points, bands at 116 k-points): 4.2 min on 32 vCPUs (AMD EPYC).", "Together these used 6.2 vCPU-hours."]}}